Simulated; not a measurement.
{"formula": "Li5AlO4", "space_group": "Pmmn", "property": "refractive index and optical absorption", "method": {"name": "r²SCAN by independent particles, moved to HSE06's gap, without excitons, local fields, phonons or spin–orbit coupling", "program": "dft", "known_error": "In our tests on 54 crystals with direct gaps over 1.2 eV, it missed the refractive index measured below the gap by 3% on average, while Abbe numbers were about a quarter too high, and absorption near the edge was often only half the measured."}, "notes": ["The onsets share the error of HSE06's gap. In our tests on 19 crystals other than halides to which it gave over 6 eV, HSE06 missed the measured gap, mostly an edge of absorption, by 0.65 eV on average, and was usually too narrow.", "The remaining notes are on the crystal's structure and ground state.", "A real form can lie above another if it is made at high pressure or temperature. DFT can also misrank two forms, as r²SCAN puts rutile above anatase, and hcp Co above bcc.", "The gap in r²SCAN is typically 20 to 30% too narrow, by our tests."], "values": {"refractive_index_at_long_wavelengths": 1.6, "electronic_permittivity": 2.55, "refractive_index_at_589_nm": 1.61, "refractive_index_at_589_nm_by_polarisation": {"along a": 1.6, "along b": 1.63, "along c": 1.6}, "birefringence_at_long_wavelengths": 0.026, "birefringence_at_589_nm": 0.028, "abbe_number": 57, "onset_of_direct_absorption_at_1_per_μm_eV": 6.89, "onset_above_band_gap_eV": 0.1, "onset_of_direct_absorption_at_10_per_μm_eV": 7.24, "direct_absorption_at_589_nm_per_μm": 0, "efficiency_of_an_ideal_solar_cell_0.5_μm_thick_by_direct_absorption_percent": 0.0}, "structure": {"origin_choice": 2, "cell": {"a": 6.272, "b": 6.386, "c": 4.594}, "sites": [["Li", "2a", 0.25, 0.25, 0.2062], ["Li", "8g", 0.011, 0.5524, 0.2544], ["Al", "2b", 0.25, 0.75, 0.7752], ["O", "4e", 0.25, 0.5173, 0.9847], ["O", "4f", 0.5133, 0.25, 0.4308]], "relaxed_in": "r²SCAN", "starting_structure": "a calculated one from the Materials Project"}, "ground_state": {"method": "r²SCAN", "program": "dft", "energy_above_hull_meV_per_atom": 6, "magnetic_order": "none"}, "notes_on_the_results": {"notes": ["Every transition is moved up by 1.02 eV, which makes the least direct gap 6.81 eV, as in HSE06. The band gap in HSE06 is 6.78 eV, and without phonons nothing is absorbed between the two.", "The transition across r²SCAN's least direct gap, at Γ, is weak: its Kane energy 2|p|²/m is 0.04 eV, as a mean over polarisations (0.00 along a, 0.11 along b and 0.00 along c). That is summed over the 2 transitions within about 0.03 eV of the lowest. The first transition at that point whose mean Kane energy is 1 eV or more lies 0.04 eV higher.", "Some polarisation reaches 1 per μm at 6.85 eV, and at 7.00 eV all of them do, a spread of 0.15 eV. By axis, it is first reached at 6.85 eV along a, 7.00 eV along b and 6.97 eV along c.", "Up to 14 eV, the mean ε₂, smoothed, has a peak of 3.4 at 9.5 eV.", "The remaining notes are on the crystal's structure and ground state.", "The crystal lies 6 meV per atom above another structure of this formula, one from the Materials Project in space group Pbca."]}, "run_times": {"this_property": ["HSE06 single point with band energies (20 atoms, 36 k-points, bands at 7 k-points): 14 s on 16 vCPUs (AMD EPYC).", "r²SCAN single point with independent-particle optics, 2 runs (20 atoms, 96 k-points): 9 s (1 k-point for the optics, 35 empty bands) and 2.0 min (50 empty bands) on 4 vCPUs (AMD EPYC).", "Together these used 12 vCPU-minutes."]}}